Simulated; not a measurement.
{"formula": "Na2SrMg(PO4)2", "space_group": "P2_1/c", "property": "band gap", "method": {"name": "HSE06, without phonons or spin–orbit coupling, but for the values that name the coupling", "program": "dft"}, "values": {"band_gap_eV": 7.11, "gap_type": "direct", "valence_top_at": "Γ", "conduction_bottom_at": "Γ", "least_direct_gap_eV": 7.11, "band_gap_with_spin_orbit_eV": 7.11}, "structure": {"cell": {"a": 13.449, "b": 5.253, "c": 9.163, "beta": 90}, "sites": [["Na", "4e", 0.0884, 0.0115, 0.6546], ["Na", "4e", 0.4117, 0.514, 0.8231], ["Sr", "4e", 0.2503, 0.0413, 0.9684], ["Mg", "2a", 0, 0, 0], ["Mg", "2b", 0.5, 0, 0], ["P", "4e", 0.133, 0.522, 0.8223], ["P", "4e", 0.3673, 0.5101, 0.1557], ["O", "4e", 0.0805, 0.2008, 0.4023], ["O", "4e", 0.0879, 0.7268, 0.3791], ["O", "4e", 0.111, 0.503, 0.6572], ["O", "4e", 0.244, 0.5163, 0.8541], ["O", "4e", 0.2569, 0.0379, 0.6795], ["O", "4e", 0.3877, 0.7276, 0.5855], ["O", "4e", 0.4119, 0.1985, 0.5565], ["O", "4e", 0.4216, 0.5026, 0.305]], "relaxed_in": "r²SCAN", "starting_structure": "a calculated one from the Materials Project"}, "ground_state": {"method": "r²SCAN", "program": "dft", "energy_above_hull_meV_per_atom": 0, "band_gap_eV": 6.06, "magnetic_order": "none"}, "notes_on_the_results": {"notes": ["Spin–orbit coupling doesn't change the gap in r²SCAN on this structure, and so is taken not to change HSE06's."], "on_the_method": {"known_error": "In our tests on 19 crystals other than halides to which it gave over 6 eV, HSE06 missed the measured gap, mostly an edge of absorption, by 0.65 eV on average, and was usually too narrow."}}, "run_times": {"this_property": ["HSE06 single point with band energies (56 atoms, 8 k-points, bands at 4 k-points): 28 s on 32 vCPUs (AMD EPYC).", "r²SCAN+SOC single point with band energies (56 atoms, 16 k-points, with a search for the band edges over many further k-points): 39 s on 16 vCPUs (AMD EPYC).", "Together these used 25 vCPU-minutes.", "Of these, the runs added for a study of the band edges with spin–orbit coupling (methods run: r²SCAN+SOC) used 10 vCPU-minutes.", "A calculation may also rest on runs that weren't added for it."]}}